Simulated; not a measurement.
{"material": "amorphous Hf₀.₉Pr₀.₁O₁.₉₅ on GaN", "family": "amorphous insulators on GaN and silicon carbide", "design": {"channel": "GaN", "host": "Hf", "guest": "Pr", "share": 0.1, "nitrogen": 0}, "what": "one cell of amorphous Hf₀.₉Pr₀.₁O₁.₉₅", "formula": "Hf32Pr4O70", "method": "Quenched from the melt with the learned potential PET-MAD, which also gave the vibrations, and relaxed with its cell in r²SCAN (our DFT code). The gap with vibrations is from one snapshot, so its difference from the gap at rest is noisy. A gap is at Γ. It passes over one filled level for every 20 anions, and up to as many empty ones that are spread over fewer than ten atoms. The optical permittivity is from r²SCAN in VASP.", "check_against_measurements": {"summary": "Barriers for holes were compared with 18 photoemission values from three groups, mostly of simple oxides on GaN. A change of insulator within one group's values was 0.63 eV off, against 1.03 eV for predicting no change, but among the metal oxides alone it was hardly better than predicting no change. Barriers for electrons failed the same check (1.6 eV off, no better than no change), and oxynitrides, the interface's own dipole and the other properties are unchecked.", "properties": {"barrier for holes": {"bar": "missed, with an error in a change of 0.63 eV, where 0.5 was allowed and predicting no change gives 1.03", "least_change_taken_as_resolved": "0.65 eV"}}, "failed": {"barrier for electrons": "an error in a change of 1.63 eV, against a bar of 0.50 and 1.60 for predicting no change"}}, "known_limit": "Against 12 measured cases on GaN and SiC, ten of this method's conduction edges were within about 0.8 eV, as often high as low. MgO's was about 3 eV too low, and that of an oxide of Al and Ti 1.5 eV too high. So a change in the barrier for electrons between insulators was no better than predicting none. Where our DFT code holds a lanthanide's 4f shell in the core, it uses pslibrary's PAW files with an added f projector. That projector was set by agreement with VASP, so a repeat in VASP isn't wholly independent.", "caveats": ["The learned potential treated Pr as La. DFT has Pr with its 4f shell in the core, so the edges leave out any 4f levels.", "By our own rule, a cell is partly crystallised if its cations' strongest Bragg peak is over half a perfect crystal's. Glassy ones have 0.15 to 0.4 of it, and some lie between.", "The hybrid's gaps of these glasses can miss those of real films by about 2 eV either way. Silica's is 9.9 eV against a measured 8.9 (Afanas'ev and Stesmans, 2000), and MgO's barriers on GaN are 2.3 eV for holes and 0.1 for electrons, against a measured 1.2 and 2.8 (Supardan and colleagues, 2019)."], "quench_ps": 14.1, "partly_crystallised": false, "density_g_cm3": 8.745, "optical_permittivity_zz": 4.08, "gap_ev": {"r2scan": 4.513, "hse06": 5.593, "dielectric_dependent_pbe0": 6.303, "dielectric_dependent_pbe0_with_vibrations": 6.2}, "cations": {"Hf": {"anions_around": 6.344, "median_bond_angstrom": 2.109}, "Pr": {"anions_around": 7.25, "median_bond_angstrom": 2.46}}, "largest_force_left_ev_angstrom": 0.023, "structure_from_learned_potential": {"lattice_angstrom": [[11.2, 0.0, 0.0], [0.0, 11.2, 0.0], [0.0, 0.0, 11.2]], "sites_fractional": [["O", 0.7198, 0.0513, 0.5153], ["Pr", 0.9243, 0.8985, 0.255], ["O", 0.568, 0.4829, 0.016], ["O", 0.79, 0.9975, 0.115], ["Hf", 0.5353, 0.1528, 0.8589], ["Hf", 0.3417, 0.326, 0.6059], ["Hf", 0.8874, 0.1147, 0.5121], ["Hf", 0.8452, 0.61, 0.2087], ["Hf", 0.2458, 0.7105, 0.3483], ["Hf", 0.7519, 0.8785, 0.9795], ["O", 0.6004, 0.1822, 0.2372], ["O", 0.4318, 0.179, 0.7084], ["O", 0.6599, 0.1566, 0.7053], ["O", 0.9304, 0.0789, 0.6869], ["O", 0.4718, 0.2059, 0.4774], ["O", 0.2412, 0.5773, 0.2265], ["O", 0.109, 0.6945, 0.4571], ["Hf", 0.7348, 0.4241, 0.9307], ["O", 0.189, 0.19, 0.8228], ["O", 0.4408, 0.7136, 0.2646], ["O", 0.862, 0.4847, 0.0581], ["O", 0.4551, 0.2183, 0.9985], ["O", 0.026, 0.7364, 0.6816], ["Hf", 0.2508, 0.9708, 0.135], ["O", 0.745, 0.6103, 0.9297], ["O", 0.6126, 0.8211, 0.8742], ["O", 0.8904, 0.8849, 0.5643], ["O", 0.1067, 0.355, 0.9751], ["O", 0.2888, 0.8734, 0.4256], ["O", 0.9903, 0.5267, 0.8249], ["O", 0.7547, 0.7015, 0.5996], ["O", 0.1438, 0.9578, 0.6847], ["Hf", 0.0555, 0.1709, 0.284], ["Hf", 0.7709, 0.161, 0.172], ["Hf", 0.9414, 0.6939, 0.5291], ["O", 0.3683, 0.9966, 0.5939], ["O", 0.956, 0.5184, 0.5595], ["O", 0.5115, 0.6279, 0.7959], ["O", 0.3486, 0.3681, 0.8193], ["Hf", 0.8107, 0.1278, 0.8145], ["O", 0.2872, 0.8622, 0.9923], ["Hf", 0.5253, 0.3285, 0.1217], ["O", 0.3542, 0.7905, 0.717], ["O", 0.8413, 0.7806, 0.8315], ["O", 0.8923, 0.9839, 0.8882], ["O", 0.676, 0.0575, 0.9193], ["O", 0.8921, 0.7075, 0.3514], ["Hf", 0.6881, 0.6732, 0.7719], ["Hf", 0.2023, 0.6952, 0.0364], ["O", 0.3342, 0.409, 0.4364], ["Pr", 0.5314, 0.5399, 0.438], ["Hf", 0.2795, 0.0618, 0.7466], ["Hf", 0.9767, 0.899, 0.7398], ["O", 0.0384, 0.032, 0.4345], ["O", 0.0774, 0.0201, 0.1893], ["Hf", 0.2064, 0.0241, 0.4908], ["Hf", 0.9383, 0.6457, 0.9386], ["O", 0.4216, 0.9986, 0.8502], ["Hf", 0.4406, 0.1263, 0.3182], ["O", 0.4837, 0.4719, 0.2393], ["O", 0.385, 0.2616, 0.2197], ["Hf", 0.4308, 0.8104, 0.8765], ["Pr", 0.2028, 0.6324, 0.6754], ["O", 0.4215, 0.976, 0.2056], ["O", 0.0743, 0.7647, 0.93], ["O", 0.92, 0.4638, 0.2876], ["Hf", 0.2666, 0.2727, 0.9665], ["Hf", 0.7101, 0.8628, 0.5124], ["O", 0.6088, 0.3244, 0.838], ["O", 0.3458, 0.4188, 0.0556], ["Hf", 0.2999, 0.4148, 0.2647], ["O", 0.7229, 0.8815, 0.3334], ["O", 0.7006, 0.2983, 0.0692], ["Hf", 0.4122, 0.5107, 0.8999], ["Hf", 0.6673, 0.3542, 0.6562], ["O", 0.2287, 0.1747, 0.5889], ["Hf", 0.5421, 0.0775, 0.5807], ["Hf", 0.5514, 0.8589, 0.2791], ["Hf", 0.8822, 0.4036, 0.456], ["O", 0.8564, 0.2875, 0.8681], ["O", 0.1845, 0.8026, 0.1975], ["O", 0.1404, 0.3296, 0.2347], ["O", 0.8626, 0.1085, 0.3194], ["Hf", 0.5379, 0.6296, 0.136], ["O", 0.7323, 0.4905, 0.7441], ["O", 0.6799, 0.5952, 0.2471], ["Hf", 0.4223, 0.8253, 0.5497], ["O", 0.3506, 0.6619, 0.5029], ["O", 0.9902, 0.2585, 0.4358], ["O", 0.7068, 0.4304, 0.483], ["O", 0.201, 0.4278, 0.6456], ["Hf", 0.0182, 0.4063, 0.1171], ["O", 0.5151, 0.9815, 0.4175], ["O", 0.834, 0.2771, 0.596], ["O", 0.5782, 0.8978, 0.6345], ["O", 0.2423, 0.1209, 0.0511], ["O", 0.5043, 0.414, 0.6138], ["O", 0.2485, 0.1076, 0.3375], ["O", 0.0518, 0.5922, 0.085], ["Pr", 0.0408, 0.348, 0.7554], ["O", 0.2569, 0.6025, 0.8807], ["O", 0.5651, 0.7577, 0.4498], ["O", 0.6123, 0.8013, 0.1156], ["O", 0.8586, 0.7583, 0.0907], ["O", 0.9379, 0.2437, 0.1541], ["O", 0.4127, 0.6754, 0.0136]]}, "structure_after_r2scan": {"lattice_angstrom": [[11.22, 0.152, 0.406], [0.152, 11.297, 0.221], [0.406, 0.221, 11.1]], "sites_fractional": [["O", 0.7003, 0.047, 0.4925], ["Pr", 0.9339, 0.8974, 0.2468], ["O", 0.567, 0.4632, 0.9941], ["O", 0.8125, 0.9969, 0.1077], ["Hf", 0.5295, 0.1288, 0.8589], ["Hf", 0.343, 0.3247, 0.5906], ["Hf", 0.8676, 0.104, 0.5062], ["Hf", 0.8557, 0.6201, 0.2215], ["Hf", 0.2523, 0.7069, 0.357], ["Hf", 0.7475, 0.8861, 0.9821], ["O", 0.603, 0.1682, 0.2284], ["O", 0.4283, 0.1788, 0.7078], ["O", 0.6522, 0.0965, 0.714], ["O", 0.9228, 0.1021, 0.6774], ["O", 0.4649, 0.1975, 0.469], ["O", 0.2451, 0.5858, 0.2238], ["O", 0.1144, 0.6622, 0.4635], ["Hf", 0.7463, 0.4238, 0.9315], ["O", 0.1946, 0.2012, 0.8278], ["O", 0.4497, 0.7045, 0.2672], ["O", 0.8724, 0.488, 0.0386], ["O", 0.463, 0.2293, 0.9889], ["O", 0.0222, 0.754, 0.6662], ["Hf", 0.2577, 0.9705, 0.1409], ["O", 0.7132, 0.6184, 0.9593], ["O", 0.6083, 0.8319, 0.8734], ["O", 0.8727, 0.9138, 0.5639], ["O", 0.1127, 0.3654, 0.974], ["O", 0.2732, 0.8673, 0.4408], ["O", 0.0169, 0.5507, 0.8175], ["O", 0.7671, 0.7114, 0.6117], ["O", 0.1326, 0.973, 0.6887], ["Hf", 0.059, 0.1672, 0.2847], ["Hf", 0.7799, 0.1537, 0.1686], ["Hf", 0.9452, 0.6707, 0.5385], ["O", 0.3604, 0.9964, 0.595], ["O", 0.9519, 0.4958, 0.5695], ["O", 0.5117, 0.6403, 0.796], ["O", 0.3565, 0.3782, 0.8243], ["Hf", 0.7941, 0.1446, 0.809], ["O", 0.289, 0.8555, 0.0044], ["Hf", 0.5327, 0.3185, 0.1173], ["O", 0.3416, 0.7925, 0.7221], ["O", 0.843, 0.778, 0.8433], ["O", 0.8758, 0.99, 0.8705], ["O", 0.6696, 0.0623, 0.9458], ["O", 0.8979, 0.707, 0.3645], ["Hf", 0.6876, 0.6859, 0.7861], ["Hf", 0.2029, 0.6947, 0.0586], ["O", 0.3395, 0.4136, 0.4242], ["Pr", 0.5263, 0.5443, 0.4174], ["Hf", 0.2733, 0.066, 0.7481], ["Hf", 0.9614, 0.916, 0.7219], ["O", 0.0384, 0.0321, 0.4356], ["O", 0.0828, 0.027, 0.182], ["Hf", 0.1994, 0.0258, 0.4985], ["Hf", 0.9474, 0.6545, 0.9441], ["O", 0.4121, 0.993, 0.8478], ["Hf", 0.441, 0.1159, 0.3142], ["O", 0.4942, 0.4697, 0.2192], ["O", 0.3892, 0.2606, 0.223], ["Hf", 0.4262, 0.8051, 0.875], ["Pr", 0.1976, 0.6381, 0.6923], ["O", 0.4264, 0.9687, 0.2037], ["O", 0.0792, 0.7631, 0.9487], ["O", 0.9103, 0.4587, 0.2875], ["Hf", 0.2735, 0.2777, 0.9671], ["Hf", 0.7063, 0.8579, 0.5058], ["O", 0.6477, 0.2874, 0.8201], ["O", 0.3375, 0.4209, 0.0589], ["Hf", 0.3, 0.4173, 0.253], ["O", 0.7247, 0.873, 0.3238], ["O", 0.7141, 0.3006, 0.0712], ["Hf", 0.4111, 0.5148, 0.9043], ["Hf", 0.6599, 0.3827, 0.655], ["O", 0.2259, 0.18, 0.588], ["Hf", 0.5357, 0.0698, 0.5799], ["Hf", 0.5535, 0.8464, 0.2773], ["Hf", 0.8758, 0.3985, 0.4586], ["O", 0.8688, 0.2951, 0.8585], ["O", 0.1767, 0.8073, 0.2155], ["O", 0.1426, 0.331, 0.2336], ["O", 0.8667, 0.0963, 0.3139], ["Hf", 0.5686, 0.6235, 0.1092], ["O", 0.7258, 0.5033, 0.758], ["O", 0.6848, 0.6006, 0.2441], ["Hf", 0.4174, 0.8221, 0.5509], ["O", 0.3522, 0.6598, 0.5097], ["O", 0.9749, 0.25, 0.4336], ["O", 0.712, 0.4714, 0.4905], ["O", 0.2135, 0.4365, 0.6463], ["Hf", 0.0153, 0.4058, 0.1204], ["O", 0.5039, 0.9666, 0.416], ["O", 0.7844, 0.2687, 0.5763], ["O", 0.5672, 0.8872, 0.6302], ["O", 0.263, 0.1174, 0.0461], ["O", 0.499, 0.4142, 0.6049], ["O", 0.248, 0.1002, 0.3323], ["O", 0.041, 0.5943, 0.1096], ["Pr", 0.056, 0.354, 0.7656], ["O", 0.2628, 0.6161, 0.8959], ["O", 0.5691, 0.7478, 0.4534], ["O", 0.6191, 0.8058, 0.1087], ["O", 0.8604, 0.76, 0.0965], ["O", 0.9414, 0.2456, 0.1563], ["O", 0.4231, 0.6708, 0.0221]]}, "run_times": ["r²SCAN and HSE06 on the channel's crystal in our DFT code (4 atoms): 11 s on 16 vCPUs (Intel Xeon).", "melt, quench and vibrations of the glass with PET-MAD, 6 runs (106 atoms): 1,609 to 2,094 s each on 4 vCPUs (AMD EPYC).", "r²SCAN relaxation of the glass in our DFT code, 6 runs (106 atoms): 144 to 896 s each on 16 vCPUs (AMD EPYC, Intel Xeon).", "levels of the glass in our DFT code, once with HSE06 and twice with dielectric-dependent PBE0, 6 runs (106 atoms): 739 to 2,829 s each on 16 vCPUs (Intel Xeon).", "melt and quench of the insulator on the channel with PET-MAD, 10 runs (283 atoms): 890 to 1,595 s each on 16 vCPUs (AMD EPYC, Intel Xeon).", "r²SCAN relaxation of the stack in our DFT code, 10 runs (373 atoms): 545 to 998 s each on 16 vCPUs (Intel Xeon)."]}